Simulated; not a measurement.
{"formula": "Co2RuAlC", "space_group": "P4/mmm", "property": "magnetic moments under pressure", "method": {"name": "r²SCAN, from cells of slightly less and more volume with the shape and atoms relaxed, at 0 K", "program": "dft", "known_error": "In our tests of r²SCAN on three strongly magnetic metals, the net moment's fall with pressure was within 12% of the measured one in two of them, but three times too small in YFe₂, and in 29 crystals whose d ln m/d ln V was 1 or more, another meta-GGA found no magnetic order in half, and typically differed by a factor of two in the rest."}, "notes": ["The remaining notes are on the crystal's structure and ground state.", "r²SCAN puts the magnetic metals Cr, Fe and Co too low in energy beside many of their compounds, so one that has been made can seem unstable, most of all where that element is among its competing phases.", "r²SCAN can give a metal moments that are too large, or that the real one lacks, and can choose the wrong order."], "values": {"log_moment_slope_with_log_volume": 2.36, "hydrostatic_bulk_modulus_GPa": 229}, "structure": {"cell": {"a": 3.739, "c": 3.971}, "sites": [["Co", "2e", 0, 0.5, 0.5], ["Ru", "1a", 0, 0, 0], ["Al", "1c", 0.5, 0.5, 0], ["C", "1b", 0, 0, 0.5]], "relaxed_in": "r²SCAN", "starting_structure": "a calculated one from the Alexandria database"}, "ground_state": {"method": "r²SCAN", "program": "dft", "energy_above_hull_meV_per_atom": 148, "magnetic_order": "antiferromagnetic"}, "notes_on_the_results": {"notes": ["With 2% less and more volume (steps of 0.02 in ln V), and the shape and atoms relaxed, in the same magnetic order, the pressure changes by +4.78 and −4.36 GPa, which is a bulk modulus of 229 GPa. Each 1% of volume changes a by 0.35% and c by 0.29%.", "The integral of the spin density's size, which is 0.50 μB per atom, changes by −4.74% when squeezed and by +4.69% when stretched, so d ln m/d ln V is 2.36."]}, "run_times": {"this_property": ["r²SCAN relaxation in a fixed cell, 5 runs (10 atoms, 784 k-points, spin-polarised, 1 step): 10 to 32 s each on 16 vCPUs, summing to 81 s."]}}